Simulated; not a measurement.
{"series": "Ions by the loss of Br from SiClBrX, in the gas", "what_changes": "the ligand X", "about": "These values are gathered from the members' own records, and the series may have further members that aren't given here. A pair of members is compared in the methods that have both. The methods disagree on it if two put it in opposite orders, each by more than any stated margin, and it's otherwise too close to tell if one is within that margin. Signs are counted likewise. A percentage is null where the mean size is within the margin. Agreement between methods doesn't show that they're right.", "quantities": [{"quantity": "the threshold at 0 K of dissociative attachment, with the electron on what is lost, in eV", "methods_and_checks": ["A threshold is the least energy that an electron has to bring for the parts at rest, with no barrier or resonance calculated, and a negative one means that the step gives out energy. Single points in PySCF, in a triple-zeta basis with diffuse functions (quadruple zeta for CCSD(T)), on ωB97X-D3(BJ) structures, with a shared spin–orbit shift and, unless the value is vertical, zero-point energy. A member may never have been made. Each ion has the lowest form that any start reached. Other isomers weren't searched for, and may lie lower. Thresholds of attachment aren't checked against measurements."], "members": [{"member": "e⁻ + SiHClBr → SiHCl + Br⁻ (X = H)", "ωB97M-V": -0.76, "PBE0-D3(BJ)": -0.4, "r²SCAN-D4": -0.3, "B2GP-PLYP-D3(BJ)": -0.54, "CCSD(T)": -0.68}, {"member": "e⁻ + SiFClBr → SiFCl + Br⁻ (X = F)", "ωB97M-V": -1.4, "PBE0-D3(BJ)": -1.02, "r²SCAN-D4": -0.92, "B2GP-PLYP-D3(BJ)": -1.17, "CCSD(T)": -1.29}, {"member": "e⁻ + SiClBrI → SiClI + Br⁻ (X = I)", "ωB97M-V": -1.19, "PBE0-D3(BJ)": -0.86, "r²SCAN-D4": -0.8, "B2GP-PLYP-D3(BJ)": -0.98, "CCSD(T)": -1.12}], "agreement": {"margin": 0.05, "all methods": {"on_each_member's_sign": {"agree": 3, "disagree": 0}, "on_each_pair's_order": {"agree": 3, "disagree": 0}}, "PBE0-D3(BJ) against ωB97M-V": {"on_each_member's_sign": {"agree": 3, "disagree": 0}, "on_each_pair's_order": {"agree": 3, "disagree": 0}, "mean_difference": 0.357, "mean_absolute_difference_as_percent_of_the_mean_size": 31.9, "mean_absolute_difference_in_changes_between_members_as_percent_of_their_mean_size": 7.8}, "r²SCAN-D4 against ωB97M-V": {"on_each_member's_sign": {"agree": 3, "disagree": 0}, "on_each_pair's_order": {"agree": 3, "disagree": 0}, "mean_difference": 0.443, "mean_absolute_difference_as_percent_of_the_mean_size": 39.7, "mean_absolute_difference_in_changes_between_members_as_percent_of_their_mean_size": 14.1}, "B2GP-PLYP-D3(BJ) against ωB97M-V": {"on_each_member's_sign": {"agree": 3, "disagree": 0}, "on_each_pair's_order": {"agree": 3, "disagree": 0}, "mean_difference": 0.22, "mean_absolute_difference_as_percent_of_the_mean_size": 19.7, "mean_absolute_difference_in_changes_between_members_as_percent_of_their_mean_size": 3.1}, "CCSD(T) against ωB97M-V": {"on_each_member's_sign": {"agree": 3, "disagree": 0}, "on_each_pair's_order": {"agree": 3, "disagree": 0}, "mean_difference": 0.0867, "mean_absolute_difference_as_percent_of_the_mean_size": 7.8, "mean_absolute_difference_in_changes_between_members_as_percent_of_their_mean_size": 6.3}}}, {"quantity": "the threshold at 0 K of dissociative ionisation, in eV", "methods_and_checks": ["A threshold is the least energy that an electron has to bring for the parts at rest, with no barrier or resonance calculated, and a negative one means that the step gives out energy. Single points in PySCF, in a triple-zeta basis with diffuse functions (quadruple zeta for CCSD(T)), on ωB97X-D3(BJ) structures, with a shared spin–orbit shift and, unless the value is vertical, zero-point energy. A member may never have been made. Each ion has the lowest form that any start reached. Other isomers weren't searched for, and may lie lower. The check that follows covers only the members that are marked as within it. On 16 measured thresholds of dissociative ionisation (of halomethanes, three hydrides and three carbonyls), ωB97M-V is off by a mean of 0.25 eV (2.1%), which passes the limit of 3% that was set beforehand, as do its trends."], "members": [{"member": "e⁻ + SiHClBr → SiHCl⁺ + Br + 2 e⁻ (X = H)", "ωB97M-V": 11.61, "PBE0-D3(BJ)": 11.86, "r²SCAN-D4": 11.91, "B2GP-PLYP-D3(BJ)": 11.7, "CCSD(T)": 11.75}, {"member": "e⁻ + SiFClBr → SiFCl⁺ + Br + 2 e⁻ (X = F)", "ωB97M-V": 11.95, "PBE0-D3(BJ)": 12.2, "r²SCAN-D4": 12.22, "B2GP-PLYP-D3(BJ)": 12.06, "CCSD(T)": 12.09}, {"member": "e⁻ + SiClBrI → SiClI⁺ + Br + 2 e⁻ (X = I)", "ωB97M-V": 11.17, "PBE0-D3(BJ)": 11.36, "r²SCAN-D4": 11.37, "B2GP-PLYP-D3(BJ)": 11.23, "CCSD(T)": 11.23}], "agreement": {"margin": 0.05, "all methods": {"on_each_member's_sign": {"agree": 3, "disagree": 0}, "on_each_pair's_order": {"agree": 3, "disagree": 0}}, "PBE0-D3(BJ) against ωB97M-V": {"on_each_member's_sign": {"agree": 3, "disagree": 0}, "on_each_pair's_order": {"agree": 3, "disagree": 0}, "mean_difference": 0.23, "mean_absolute_difference_as_percent_of_the_mean_size": 2.0, "mean_absolute_difference_in_changes_between_members_as_percent_of_their_mean_size": 7.7}, "r²SCAN-D4 against ωB97M-V": {"on_each_member's_sign": {"agree": 3, "disagree": 0}, "on_each_pair's_order": {"agree": 3, "disagree": 0}, "mean_difference": 0.257, "mean_absolute_difference_as_percent_of_the_mean_size": 2.2, "mean_absolute_difference_in_changes_between_members_as_percent_of_their_mean_size": 12.8}, "B2GP-PLYP-D3(BJ) against ωB97M-V": {"on_each_member's_sign": {"agree": 3, "disagree": 0}, "on_each_pair's_order": {"agree": 3, "disagree": 0}, "mean_difference": 0.0867, "mean_absolute_difference_as_percent_of_the_mean_size": 0.7, "mean_absolute_difference_in_changes_between_members_as_percent_of_their_mean_size": 6.4}, "CCSD(T) against ωB97M-V": {"on_each_member's_sign": {"agree": 3, "disagree": 0}, "on_each_pair's_order": {"agree": 3, "disagree": 0}, "mean_difference": 0.113, "mean_absolute_difference_as_percent_of_the_mean_size": 1.0, "mean_absolute_difference_in_changes_between_members_as_percent_of_their_mean_size": 10.3}}}, {"quantity": "the threshold at 0 K of dissociative attachment, with the electron on what remains, in eV", "methods_and_checks": ["A threshold is the least energy that an electron has to bring for the parts at rest, with no barrier or resonance calculated, and a negative one means that the step gives out energy. Single points in PySCF, in a triple-zeta basis with diffuse functions (quadruple zeta for CCSD(T)), on ωB97X-D3(BJ) structures, with a shared spin–orbit shift and, unless the value is vertical, zero-point energy. A member may never have been made. Each ion has the lowest form that any start reached. Other isomers weren't searched for, and may lie lower. Thresholds of attachment aren't checked against measurements."], "members": [{"member": "e⁻ + SiHClBr → SiHCl⁻ + Br (X = H)", "ωB97M-V": 1.43, "PBE0-D3(BJ)": 1.58, "r²SCAN-D4": 1.65, "B2GP-PLYP-D3(BJ)": 1.57, "CCSD(T)": 1.45}, {"member": "e⁻ + SiFClBr → SiFCl⁻ + Br (X = F)", "ωB97M-V": 1.16, "PBE0-D3(BJ)": 1.34, "r²SCAN-D4": 1.47, "B2GP-PLYP-D3(BJ)": 1.32, "CCSD(T)": 1.24}, {"member": "e⁻ + SiClBrI → SiClI⁻ + Br (X = I)", "ωB97M-V": 0.61, "PBE0-D3(BJ)": 0.79, "r²SCAN-D4": 0.87, "B2GP-PLYP-D3(BJ)": 0.76, "CCSD(T)": 0.63}], "agreement": {"margin": 0.05, "all methods": {"on_each_member's_sign": {"agree": 3, "disagree": 0}, "on_each_pair's_order": {"agree": 3, "disagree": 0}}, "PBE0-D3(BJ) against ωB97M-V": {"on_each_member's_sign": {"agree": 3, "disagree": 0}, "on_each_pair's_order": {"agree": 3, "disagree": 0}, "mean_difference": 0.17, "mean_absolute_difference_as_percent_of_the_mean_size": 15.9, "mean_absolute_difference_in_changes_between_members_as_percent_of_their_mean_size": 3.7}, "r²SCAN-D4 against ωB97M-V": {"on_each_member's_sign": {"agree": 3, "disagree": 0}, "on_each_pair's_order": {"agree": 3, "disagree": 0}, "mean_difference": 0.263, "mean_absolute_difference_as_percent_of_the_mean_size": 24.7, "mean_absolute_difference_in_changes_between_members_as_percent_of_their_mean_size": 11.0}, "B2GP-PLYP-D3(BJ) against ωB97M-V": {"on_each_member's_sign": {"agree": 3, "disagree": 0}, "on_each_pair's_order": {"agree": 3, "disagree": 0}, "mean_difference": 0.15, "mean_absolute_difference_as_percent_of_the_mean_size": 14.1, "mean_absolute_difference_in_changes_between_members_as_percent_of_their_mean_size": 2.4}, "CCSD(T) against ωB97M-V": {"on_each_member's_sign": {"agree": 3, "disagree": 0}, "on_each_pair's_order": {"agree": 3, "disagree": 0}, "mean_difference": 0.04, "mean_absolute_difference_as_percent_of_the_mean_size": 3.8, "mean_absolute_difference_in_changes_between_members_as_percent_of_their_mean_size": 7.3}}}]}